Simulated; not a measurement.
{"formula": "MoSeS3Cl", "space_group": "P-1", "property": "effective masses", "method": {"name": "r²SCAN+rVV10 without spin–orbit coupling or phonons, as the bare bands' conductivity masses, averaged over each edge's carriers at 300 K", "program": "The DFT code and BoltzTraP2 26.3.1", "known_error": "In our tests against HSE06 with spin–orbit coupling, r²SCAN's mean masses were 8% off for the electrons of 12 semiconductors and 13% off for the holes of nine, which were mostly too light."}, "notes": ["A carrier's mass is the harmonic mean over directions.", "The distance to the next band is the least at one k-point, among the states within 0.1 eV of the edge.", "Coordinates of k are in the reciprocal axes of the conventional cell.", "The remaining notes are on the crystal's structure and ground state.", "The gap in r²SCAN+rVV10 is typically 20 to 30% too narrow, by our tests."], "caution": "Some of these results are doubtful; see the notes after them.", "structure": {"cell": {"a": 6.158, "b": 7.326, "c": 7.001, "alpha": 112.76, "beta": 100.2, "gamma": 104.76}, "sites": [["Mo", "2i", 0.2237, 0.4991, 0.0001], ["Se", "2i", 0.1327, 0.7115, 0.3394], ["S", "2i", 0.0205, 0.6696, 0.8394], ["S", "2i", 0.4002, 0.2118, 0.9314], ["S", "2i", 0.4654, 0.547, 0.7624], ["Cl", "2i", 0.256, 0.0779, 0.3896]], "relaxed_in": "r²SCAN+rVV10", "starting_structure": "a calculated one from the Open Quantum Materials Database"}, "values": {"electron_mass_mₑ": 1.2, "electron_masses_by_direction_mₑ": {"at 8° from a": 0.58, "at 18° from b": 1.8, "at 9° from the normal to the ab plane": 5.7}, "electron_density_of_states_mass_mₑ": 3.2, "effective_density_of_conduction_states_at_300_K_per_cm3": 1.5e+20, "conduction_bottom_at": "near k = (0.43, −0.11, 0.32)", "distance_to_the_next_conduction_band_eV": 0.42, "hole_mass_mₑ": 2.2, "hole_masses_by_direction_mₑ": {"at 13° from [1−1−1]": 1.7, "at 10° from [01−1]": 2.0, "at 9° from [111]": 3.4}, "hole_density_of_states_mass_mₑ": 2.8, "effective_density_of_valence_states_at_300_K_per_cm3": 1.2e+20, "valence_top_at": "zone-boundary point k = (0, 0.5, −0.5)", "distance_to_the_next_valence_band_eV": 0.15}, "ground_state": {"method": "r²SCAN+rVV10", "program": "dft", "energy_above_hull_meV_per_atom": 53, "magnetic_order": "none"}, "notes_on_the_results": {"notes": ["HSE06 puts the conduction bottom at zone-boundary point k = (0.5, 0, 0), so the electrons' masses may differ from these."]}, "run_times": {"this_property": ["r²SCAN+rVV10 single point with band energies, 5 runs (12 atoms, 36 k-points): from 10 s (bands at 106 k-points) to 28 s (bands at 320 k-points) on 16 vCPUs (Intel Xeon), summing to 1.8 min.", "r²SCAN+rVV10 single point with band energies (12 atoms, 36 k-points, bands at 1 k-point): 10 s on 4 vCPUs (Intel Xeon).", "BoltzTraP2, band interpolation and Boltzmann transport (12 atoms, 5 bands, 630 irreducible k-points): 8 s on 4 vCPUs (AMD EPYC).", "Together these used 30 vCPU-minutes."]}}